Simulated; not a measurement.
{"formula": "CuZn2AlTe4", "space_group": "I-42m", "property": "dielectric response", "method": {"name": "r²SCAN perturbation theory for the field, and r²SCAN+rVV10 finite displacements for the vibrations, at 0 K", "program": "dft", "known_error": "In our tests against measurements, in r²SCAN, electronic permittivities over 5, in transition metals' compounds, were typically 16% too high (12 crystals), and static ones under 20 in those compounds were 13% off (10, mostly measured at room temperature)."}, "notes": ["Our six compounds of Cu had electronic permittivities 15 to 38% too high.", "The indices and the reflectance, at normal incidence, hold well below the gap and above the vibrations, and the polarisability is by Clausius and Mossotti's relation. A single permittivity is a mean over directions, and the single index and the reflectance follow from the mean electronic permittivity. The principal indices are listed lowest first, and the birefringence is their spread.", "Tensors have x along a and y in the plane of a and b, and a Born tensor is that of the atom at its site's listed position, with a row for each direction of the field.", "The listed frequencies are harmonic, at Γ and transverse, with each degenerate set given once. Stability away from Γ wasn't calculated.", "The static permittivity is for a cell that keeps its shape, so it leaves out any part from a piezoelectric strain.", "The values leave out spin–orbit coupling.", "The remaining notes are on the crystal's structure and ground state.", "r²SCAN+rVV10 puts Cu's and Ag's filled d levels too high, so such a compound's gap is typically 0.6 to 1.1 eV too narrow, and can close.", "With spin–orbit coupling a gap in r²SCAN+rVV10 is usually too narrow, so it needn't be nearer the real one than the gap without."], "values": {"static_permittivity": 10.3, "electronic_permittivity": 8.23, "ionic_permittivity": 2.05, "refractive_index": 2.87, "principal_refractive_indices": [2.865, 2.87, 2.87], "birefringence": 0.004, "reflectance_below_the_gap": 0.233, "electronic_polarisability_Å3_per_formula_unit": 37.2, "static_permittivity_tensor": [[10.3, 0, 0], [0, 10.3, 0], [0, 0, 10.3]], "electronic_permittivity_tensor": [[8.23, 0, 0], [0, 8.23, 0], [0, 0, 8.21]], "born_charges_e": [{"site": "Cu", "mean": 0.74, "tensor": [[0.77, 0, 0], [0, 0.77, 0], [0, 0, 0.69]]}, {"site": "Zn", "mean": 2.01, "tensor": [[1.99, -0.09, 0], [0.09, 1.99, 0], [0, 0, 2.06]]}, {"site": "Al", "mean": 2.38, "tensor": [[2.35, 0, 0], [0, 2.35, 0], [0, 0, 2.43]]}, {"site": "Te", "mean": -1.79, "tensor": [[-1.78, 0.12, 0.33], [0.12, -1.78, 0.33], [0.3, 0.3, -1.81]]}], "infrared_active_frequencies_cm-1": [58, 80, 83, 153, 166, 178, 180, 183, 307, 308], "permittivity_that_each_adds": [0.07, 0.03, 0.01, 0.11, 0.0, 0.23, 0.49, 0.51, 0.18, 0.41], "other_optical_frequencies_cm-1": [71, 132, 138, 149, 188], "highest_polar_longitudinal_frequency_cm-1": 320}, "structure": {"cell": {"a": 6.048, "c": 12.057}, "sites": [["Cu", "2a", 0, 0, 0], ["Zn", "4d", 0, 0.5, 0.25], ["Al", "2b", 0, 0, 0.5], ["Te", "8i", 0.2457, 0.2457, 0.1226]], "relaxed_in": "r²SCAN+rVV10", "starting_structure": "a calculated one from the Alexandria database"}, "ground_state": {"method": "r²SCAN+rVV10", "program": "dft", "energy_above_hull_meV_per_atom": 0, "magnetic_order": "none"}, "notes_on_the_results": {"notes": ["Of the 2.05 that the ions add to the mean permittivity, 0.51 comes from the vibration at 183 cm⁻¹ (kinetic energy 72% Zn and 25% Te), 0.49 from that at 180 cm⁻¹ (56% Zn and 41% Te) and 0.41 from that at 308 cm⁻¹ (88% Al and 11% Te). The lowest vibration that adds 0.1 or more is at 153 cm⁻¹ (57% Cu, 26% Zn and 16% Te), and adds 0.11. The polar vibrations' mean frequency, weighted by what each adds and taken over inverse squares, is 190 cm⁻¹. That leaves out those under 80 cm⁻¹, which together add only 0.07.", "The lowest optical vibration's kinetic energy is 56% Te, 22% Zn and 20% Cu, and the highest one's 88% Al and 11% Te."]}, "run_times": {"this_property": ["r²SCAN+rVV10 finite-difference Γ-point phonons with their ground state (8 atoms, 75 k-points): 3.2 min on 16 vCPUs (AMD EPYC).", "r²SCAN DFPT permittivity and Born charges with their ground state (8 atoms, 75 k-points, 672-point k-mesh for the field's response in a reduced basis): 8.6 min on 16 vCPUs (AMD EPYC).", "Together these used 3.2 vCPU-hours."]}}